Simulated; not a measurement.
{"formula": "BeO", "space_group": "P6_3mc", "property": "the elastic constants, and the bulk, shear and Young's moduli", "method": {"name": "small strains, starting from the crystal as relaxed in revPBE", "program": "our DFT code", "run_in": "revPBE", "as_run": ["Our DFT code strained the relaxed crystal, in revPBE."], "in_general": "The cell is strained slightly along each independent direction, its atoms are relaxed, and the elastic constants are read from the stresses, in the ground state's own method and magnetic order. The moduli are Hill's means for a dense polycrystal at 0 K. They say how a perfect crystal gives at first, and nothing of when it yields or breaks. Our DFT code, VASP or ABINIT gives the forces and stresses, and our own scripts fit the constants to them. Outside our DFT code they also relax the atoms, and they correct VASP's stress for its cutoff."}, "notes": ["Our DFT code strained the relaxed crystal, in revPBE."], "values": {"bulk_modulus_in_GPa": 200, "shear_modulus_in_GPa": 150, "Young's_modulus_in_GPa": 360}, "structure": {"cell": {"a": 2.729, "c": 4.431}, "sites": [["Be", "2b", "1/3", "2/3", 0], ["O", "2b", "1/3", "2/3", 0.3779]], "relaxed_in": "revPBE", "starting_structure": "a measured one from the Crystallography Open Database"}, "notes_on_the_results": {"notes": ["Elastic constants in GPa (atoms relaxed under strains of about 1%, x along a and y in the plane of a and b): C₁₁ = 413, C₁₂ = 110, C₁₃ = 78.8, C₃₃ = 443, C₄₄ = 134.", "A polycrystal, by Hill's mean: bulk modulus 200 GPa, shear modulus 150 GPa, Young's modulus 360 GPa, Poisson's ratio 0.20."]}, "run_times": {"this_calculation": ["Our DFT code, revPBE relaxation in a fixed cell for the elastic constants, 4 runs (4 atoms, 847 k-points): from 2 s (3 steps) to 8 s (4 steps) on 4 vCPUs (Intel Xeon), summing to 18 s."]}}